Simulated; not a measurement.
{"material": "amorphous Be₂Tm₂O₅ on GaN", "family": "amorphous insulators on GaN and silicon carbide", "design": {"channel": "GaN", "host": "Tm", "guest": "Be", "share": 0.5, "nitrogen": 0}, "what": "one cell of amorphous Be₂Tm₂O₅", "formula": "Be26Tm26O65", "method": "Quenched from the melt with the learned potential PET-MAD, which also gave the vibrations, and relaxed with its cell in r²SCAN (our DFT code). The gap with vibrations is from one snapshot, so its difference from the gap at rest is noisy. A gap is at Γ. It passes over one filled level for every 20 anions, and up to as many empty ones that are spread over fewer than ten atoms. The optical permittivity is from r²SCAN in VASP.", "check_against_measurements": {"summary": "Barriers for holes were compared with 18 photoemission values from three groups, mostly of simple oxides on GaN. A change of insulator within one group's values was 0.63 eV off, against 1.03 eV for predicting no change, but among the metal oxides alone it was hardly better than predicting no change. Barriers for electrons failed the same check (1.6 eV off, no better than no change), and oxynitrides, the interface's own dipole and the other properties are unchecked.", "properties": {"barrier for holes": {"bar": "missed, with an error in a change of 0.63 eV, where 0.5 was allowed and predicting no change gives 1.03", "least_change_taken_as_resolved": "0.65 eV"}}, "failed": {"barrier for electrons": "an error in a change of 1.63 eV, against a bar of 0.50 and 1.60 for predicting no change"}}, "known_limit": "Against 12 measured cases on GaN and SiC, ten of this method's conduction edges were within about 0.8 eV, as often high as low. MgO's was about 3 eV too low, and that of an oxide of Al and Ti 1.5 eV too high. So a change in the barrier for electrons between insulators was no better than predicting none. Where our DFT code holds a lanthanide's 4f shell in the core, it uses pslibrary's PAW files with an added f projector. That projector was set by agreement with VASP, so a repeat in VASP isn't wholly independent.", "caveats": ["The learned potential treated Tm as Lu. DFT has Tm with its 4f shell in the core, so the edges leave out any 4f levels.", "By our own rule, a cell is partly crystallised if its cations' strongest Bragg peak is over half a perfect crystal's. Glassy ones have 0.15 to 0.4 of it, and some lie between.", "The hybrid's gaps of these glasses can miss those of real films by about 2 eV either way. Silica's is 9.9 eV against a measured 8.9 (Afanas'ev and Stesmans, 2000), and MgO's barriers on GaN are 2.3 eV for holes and 0.1 for electrons, against a measured 1.2 and 2.8 (Supardan and colleagues, 2019)."], "quench_ps": 15.0, "partly_crystallised": false, "density_g_cm3": 7.063, "optical_permittivity_zz": 3.418, "gap_ev": {"r2scan": 4.392, "hse06": 5.438, "dielectric_dependent_pbe0": 6.576, "dielectric_dependent_pbe0_with_vibrations": 6.174}, "cations": {"Be": {"anions_around": 3.385, "median_bond_angstrom": 1.568}, "Tm": {"anions_around": 6.962, "median_bond_angstrom": 2.285}}, "largest_force_left_ev_angstrom": 0.026, "structure_from_learned_potential": {"lattice_angstrom": [[10.999, 0.0, 0.0], [0.0, 10.999, 0.0], [0.0, 0.0, 10.999]], "sites_fractional": [["Be", 0.963, 0.2746, 0.8396], ["O", 0.8117, 0.9805, 0.7308], ["Be", 0.297, 0.6882, 0.3649], ["O", 0.6458, 0.9364, 0.9109], ["O", 0.3383, 0.4469, 0.0233], ["O", 0.6888, 0.1618, 0.83], ["O", 0.6564, 0.7603, 0.2708], ["Be", 0.1128, 0.3174, 0.2256], ["O", 0.5668, 0.3281, 0.3877], ["Be", 0.8072, 0.7843, 0.3009], ["O", 0.6679, 0.9587, 0.521], ["Tm", 0.2396, 0.4143, 0.4341], ["O", 0.796, 0.3106, 0.4746], ["O", 0.152, 0.2587, 0.0916], ["Tm", 0.1672, 0.2288, 0.7161], ["O", 0.82, 0.529, 0.5581], ["O", 0.7941, 0.9313, 0.2946], ["O", 0.9964, 0.1427, 0.7814], ["O", 0.5301, 0.764, 0.4692], ["O", 0.2275, 0.9054, 0.8464], ["O", 0.8744, 0.7336, 0.4245], ["O", 0.8906, 0.0809, 0.4667], ["O", 0.8746, 0.4836, 0.0699], ["O", 0.041, 0.7485, 0.8286], ["O", 0.6215, 0.1902, 0.5779], ["Be", 0.5455, 0.6869, 0.348], ["Tm", 0.4561, 0.6462, 0.632], ["O", 0.2152, 0.059, 0.6255], ["Be", 0.4319, 0.3806, 0.1239], ["Be", 0.5292, 0.4433, 0.2939], ["Tm", 0.2905, 0.0863, 0.4369], ["Tm", 0.2701, 0.5811, 0.1412], ["Tm", 0.0123, 0.4632, 0.6457], ["O", 0.0263, 0.89, 0.6475], ["Tm", 0.2886, 0.1365, 0.1609], ["O", 0.0731, 0.3737, 0.8313], ["Be", 0.6111, 0.8283, 0.5716], ["Tm", 0.3822, 0.8476, 0.1386], ["O", 0.1717, 0.2352, 0.3374], ["O", 0.0198, 0.2688, 0.5963], ["Tm", 0.9953, 0.9517, 0.8441], ["Be", 0.674, 0.2428, 0.4359], ["Be", 0.3507, 0.3254, 0.9539], ["O", 0.4492, 0.09, 0.7995], ["Tm", 0.8579, 0.9017, 0.5444], ["O", 0.8484, 0.3422, 0.7684], ["O", 0.5302, 0.4266, 0.6243], ["O", 0.3612, 0.7058, 0.0088], ["Tm", 0.7155, 0.4874, 0.7308], ["O", 0.1197, 0.6074, 0.0123], ["Be", 0.7156, 0.0248, 0.8256], ["O", 0.8711, 0.7166, 0.1848], ["O", 0.8294, 0.6132, 0.8206], ["Be", 0.2121, 0.6714, 0.5791], ["Be", 0.5747, 0.0599, 0.5569], ["Be", 0.0536, 0.1715, 0.0284], ["Tm", 0.7056, 0.5785, 0.1833], ["Be", 0.8049, 0.6634, 0.5273], ["Be", 0.8594, 0.3904, 0.2021], ["O", 0.4245, 0.1375, 0.2971], ["O", 0.543, 0.4733, 0.1298], ["Tm", 0.7499, 0.2926, 0.9808], ["Be", 0.1253, 0.9599, 0.5767], ["Be", 0.8016, 0.4476, 0.4426], ["O", 0.6073, 0.3933, 0.8788], ["O", 0.4008, 0.6986, 0.2725], ["Tm", 0.9249, 0.6721, 0.9786], ["O", 0.0461, 0.454, 0.4478], ["O", 0.9702, 0.3042, 0.2251], ["O", 0.9425, 0.2457, 0.9813], ["O", 0.5437, 0.9395, 0.1486], ["O", 0.4215, 0.2452, 0.0494], ["O", 0.3749, 0.2774, 0.489], ["O", 0.8388, 0.4911, 0.3125], ["O", 0.2151, 0.4131, 0.6354], ["O", 0.6933, 0.1359, 0.3321], ["Tm", 0.2297, 0.7053, 0.8599], ["Tm", 0.5258, 0.0728, 0.9845], ["O", 0.3873, 0.3885, 0.2689], ["Tm", 0.58, 0.9429, 0.3437], ["Tm", 0.0528, 0.4185, 0.0228], ["Tm", 0.5049, 0.5612, 0.9461], ["O", 0.3355, 0.3155, 0.8147], ["O", 0.1392, 0.4663, 0.2255], ["Tm", 0.723, 0.8693, 0.0907], ["Tm", 0.9773, 0.2553, 0.4121], ["O", 0.1034, 0.0464, 0.9942], ["O", 0.0781, 0.6498, 0.6096], ["O", 0.1712, 0.7288, 0.3054], ["O", 0.2876, 0.7571, 0.6602], ["O", 0.3475, 0.5605, 0.7887], ["O", 0.5892, 0.5547, 0.3487], ["O", 0.7403, 0.7535, 0.6113], ["O", 0.3412, 0.0059, 0.0273], ["O", 0.142, 0.9393, 0.4433], ["Be", 0.3015, 0.4379, 0.7449], ["Be", 0.2249, 0.9895, 0.9533], ["O", 0.5332, 0.8311, 0.6938], ["O", 0.868, 0.8577, 0.9587], ["Tm", 0.6983, 0.7706, 0.8122], ["O", 0.6883, 0.1293, 0.0795], ["Be", 0.1767, 0.8728, 0.3289], ["O", 0.2942, 0.6071, 0.4793], ["Be", 0.8038, 0.0533, 0.358], ["Be", 0.4392, 0.2676, 0.349], ["Tm", 0.8354, 0.1803, 0.6551], ["Be", 0.6973, 0.1967, 0.2005], ["O", 0.7351, 0.3278, 0.176], ["O", 0.6614, 0.6915, 0.0142], ["O", 0.2644, 0.9555, 0.2554], ["O", 0.583, 0.6203, 0.7782], ["Be", 0.0436, 0.7556, 0.6915], ["Tm", 0.5283, 0.2591, 0.7503], ["O", 0.4479, 0.0125, 0.5203], ["Tm", 0.3717, 0.9437, 0.7031], ["Be", 0.5026, 0.3442, 0.5164], ["Tm", 0.0003, 0.6043, 0.3232]]}, "structure_after_r2scan": {"lattice_angstrom": [[10.986, 0.011, -0.012], [0.011, 11.036, 0.012], [-0.012, 0.012, 10.989]], "sites_fractional": [["Be", 0.9635, 0.2753, 0.8405], ["O", 0.8128, 0.9798, 0.7315], ["Be", 0.2973, 0.6906, 0.3646], ["O", 0.6472, 0.9361, 0.9113], ["O", 0.3383, 0.4451, 0.0219], ["O", 0.6875, 0.1602, 0.8313], ["O", 0.6561, 0.7601, 0.2706], ["Be", 0.1136, 0.3171, 0.2257], ["O", 0.5671, 0.3287, 0.3873], ["Be", 0.8064, 0.7835, 0.3018], ["O", 0.6669, 0.9598, 0.5231], ["Tm", 0.2392, 0.4143, 0.4334], ["O", 0.796, 0.3117, 0.4756], ["O", 0.1527, 0.2583, 0.0917], ["Tm", 0.1666, 0.2282, 0.7161], ["O", 0.8181, 0.5293, 0.5571], ["O", 0.7935, 0.9305, 0.3013], ["O", 0.9967, 0.1435, 0.7825], ["O", 0.5284, 0.7669, 0.4686], ["O", 0.2261, 0.9039, 0.849], ["O", 0.8747, 0.7313, 0.4239], ["O", 0.8893, 0.082, 0.4689], ["O", 0.8759, 0.486, 0.0723], ["O", 0.0406, 0.7472, 0.8287], ["O", 0.6212, 0.1906, 0.5775], ["Be", 0.5452, 0.689, 0.348], ["Tm", 0.4568, 0.6469, 0.63], ["O", 0.2132, 0.0569, 0.625], ["Be", 0.4327, 0.3795, 0.1222], ["Be", 0.5286, 0.4438, 0.2935], ["Tm", 0.2886, 0.0862, 0.4364], ["Tm", 0.2761, 0.5778, 0.144], ["Tm", 0.0105, 0.4625, 0.646], ["O", 0.026, 0.8882, 0.6472], ["Tm", 0.2909, 0.1383, 0.1608], ["O", 0.0728, 0.3732, 0.8314], ["Be", 0.61, 0.8298, 0.5715], ["Tm", 0.3812, 0.8475, 0.1363], ["O", 0.172, 0.2346, 0.3367], ["O", 0.0201, 0.2686, 0.5954], ["Tm", 0.9966, 0.9504, 0.844], ["Be", 0.6746, 0.2437, 0.4365], ["Be", 0.3516, 0.3249, 0.9526], ["O", 0.448, 0.0892, 0.7993], ["Tm", 0.8577, 0.9, 0.5404], ["O", 0.8481, 0.3414, 0.7687], ["O", 0.5297, 0.427, 0.6236], ["O", 0.3622, 0.7029, 0.0089], ["Tm", 0.7152, 0.4872, 0.7297], ["O", 0.1211, 0.6076, 0.0151], ["Be", 0.7166, 0.0239, 0.8258], ["O", 0.8702, 0.7186, 0.1847], ["O", 0.8302, 0.6129, 0.8185], ["Be", 0.2124, 0.6709, 0.5786], ["Be", 0.5743, 0.0602, 0.559], ["Be", 0.0545, 0.1722, 0.0281], ["Tm", 0.7041, 0.5794, 0.1838], ["Be", 0.8032, 0.6632, 0.526], ["Be", 0.8585, 0.3928, 0.2009], ["O", 0.4271, 0.137, 0.2982], ["O", 0.5409, 0.4749, 0.13], ["Tm", 0.7501, 0.2915, 0.9803], ["Be", 0.1235, 0.9583, 0.5752], ["Be", 0.8001, 0.4478, 0.4421], ["O", 0.6066, 0.3925, 0.8777], ["O", 0.4012, 0.7, 0.2723], ["Tm", 0.9249, 0.6717, 0.9785], ["O", 0.0449, 0.4537, 0.4478], ["O", 0.9712, 0.3084, 0.2234], ["O", 0.9432, 0.2465, 0.9817], ["O", 0.5434, 0.939, 0.1479], ["O", 0.4243, 0.2456, 0.0481], ["O", 0.3753, 0.2773, 0.4886], ["O", 0.8373, 0.4917, 0.3125], ["O", 0.2144, 0.4132, 0.6348], ["O", 0.6941, 0.1374, 0.3326], ["Tm", 0.2292, 0.703, 0.861], ["Tm", 0.5279, 0.0717, 0.9851], ["O", 0.3873, 0.3867, 0.267], ["Tm", 0.5769, 0.9471, 0.3447], ["Tm", 0.0539, 0.4186, 0.025], ["Tm", 0.5057, 0.5607, 0.9441], ["O", 0.3354, 0.315, 0.8138], ["O", 0.1424, 0.4655, 0.2275], ["Tm", 0.7247, 0.8677, 0.0919], ["Tm", 0.9767, 0.2552, 0.4109], ["O", 0.1034, 0.047, 0.995], ["O", 0.0794, 0.6481, 0.6115], ["O", 0.1722, 0.7311, 0.3043], ["O", 0.2875, 0.7572, 0.6595], ["O", 0.3476, 0.5597, 0.788], ["O", 0.5859, 0.5553, 0.3497], ["O", 0.7382, 0.7532, 0.6092], ["O", 0.3413, 0.0071, 0.0269], ["O", 0.1383, 0.9394, 0.4416], ["Be", 0.3015, 0.4373, 0.7439], ["Be", 0.2247, 0.9902, 0.9538], ["O", 0.5325, 0.831, 0.694], ["O", 0.869, 0.8571, 0.9585], ["Tm", 0.6989, 0.7716, 0.8109], ["O", 0.6896, 0.129, 0.0815], ["Be", 0.1771, 0.8737, 0.3282], ["O", 0.2933, 0.6076, 0.4777], ["Be", 0.8025, 0.0537, 0.3611], ["Be", 0.4402, 0.267, 0.3497], ["Tm", 0.8369, 0.1792, 0.6564], ["Be", 0.6988, 0.1979, 0.2013], ["O", 0.7349, 0.3287, 0.1753], ["O", 0.6624, 0.6913, 0.0129], ["O", 0.2681, 0.9567, 0.2586], ["O", 0.5835, 0.6205, 0.7774], ["Be", 0.0438, 0.7545, 0.6915], ["Tm", 0.5277, 0.2583, 0.7498], ["O", 0.4469, 0.0148, 0.5221], ["Tm", 0.3706, 0.9432, 0.7031], ["Be", 0.5029, 0.3443, 0.5162], ["Tm", 0.0001, 0.6032, 0.3207]]}, "run_times": ["r²SCAN and HSE06 on the channel's crystal in our DFT code (4 atoms): 11 s on 16 vCPUs (Intel Xeon).", "melt, quench and vibrations of the glass with PET-MAD, 6 runs (117 atoms): 2,082 to 2,470 s each on 4 vCPUs (AMD EPYC).", "r²SCAN relaxation of the glass in our DFT code, 6 runs (117 atoms): 96 to 357 s each on 16 vCPUs (AMD EPYC, Intel Xeon).", "levels of the glass in our DFT code, once with HSE06 and twice with dielectric-dependent PBE0, 6 runs (117 atoms): 217 to 625 s each on 16 vCPUs (AMD EPYC, Intel Xeon).", "melt and quench of the insulator on the channel with PET-MAD, 10 runs (303 atoms): 866 to 1,833 s each on 16 vCPUs (AMD EPYC, Intel Xeon).", "r²SCAN relaxation of the stack in our DFT code, 10 runs (393 atoms): 395 to 1,281 s each on 16 vCPUs (AMD EPYC, Intel Xeon)."]}